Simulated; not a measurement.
{"formula": "KCoFe(PO4)2", "space_group": "P2_1/c", "property": "electric field gradients and quadrupole couplings", "method": {"name": "r²SCAN+U (U = 2.3 eV on Co and 2.5 eV on Fe)", "program": "dft", "known_error": "In our tests on 74 crystals, none a known magnet or with a U, 83 quadrupole couplings lay typically 10% from the measured ones, but small ones can be far off, and in four salts with nearly degenerate d orbitals Fe's Mössbauer splittings were mostly 1.6 to 3 times too large."}, "notes": ["The gradients are for atoms at rest. Vzz is the tensor's principal value of largest size. A coupling is the size of eQVzz/h, for the isotope's tabulated quadrupole moment Q (Stone, IAEA, INDC(NDS)-0833, 2021). A site's number counts its element's sites in the structure's order.", "The gradients are those of the magnetic state, whose order, uneven filling of the orbitals or slight distortion can give a site a gradient or an asymmetry that the structure's symmetry forbids. Where it makes a site's atoms differ, the largest is given. An NQR line leaves out the hyperfine field of that order, which would split it.", "The remaining notes are on the crystal's structure and ground state.", "In our tests on oxides, the gap in r²SCAN with a U missed measured ones by 0.5 eV on average, and was about as often too wide as too narrow.", "r²SCAN+U can choose the wrong magnetic order, or give one to a crystal that really has none."], "caution": "The crystal's structure or ground state is in some doubt; see the notes after the results.", "structure": {"cell": {"a": 5.172, "b": 14.474, "c": 9.308, "beta": 104.92}, "sites": [["K", "4e", 0.1721, 0.1754, 0.3182], ["Co", "4e", 0.2481, 0.0485, 0.9675], ["Fe", "4e", 0.2266, 0.6284, 0.8826], ["P", "4e", 0.2545, 0.6729, 0.5388], ["P", "4e", 0.3082, 0.0071, 0.6773], ["O", "4e", 0.06, 0.0482, 0.7224], ["O", "4e", 0.0894, 0.5862, 0.471], ["O", "4e", 0.1149, 0.7442, 0.9454], ["O", "4e", 0.2241, 0.5803, 0.0853], ["O", "4e", 0.2306, 0.6896, 0.6975], ["O", "4e", 0.4152, 0.0799, 0.5866], ["O", "4e", 0.4529, 0.167, 0.9653], ["O", "4e", 0.4933, 0.0142, 0.1742]], "relaxed_in": "r²SCAN+U (U = 2.3 eV on Co and 2.5 eV on Fe)", "starting_structure": "a calculated one from the Materials Project"}, "values": {"sites": {"K": {"Vzz_1e21_V_per_m2": -0.88, "asymmetry": 0.76, "isotope": "39K", "quadrupole_coupling_size_MHz": 1.28, "highest_NQR_line_MHz": 0.698}, "Co": {"Vzz_1e21_V_per_m2": 9.39, "asymmetry": 0.31, "Vzz_axis": "at 65° to its shortest bond (to O)", "isotope": "59Co", "quadrupole_coupling_size_MHz": 95.4, "highest_NQR_line_MHz": 20.2}, "Fe": {"Vzz_1e21_V_per_m2": 3.5, "asymmetry": 0.57}, "P1": {"Vzz_1e21_V_per_m2": -1.53, "asymmetry": 0.52}, "P2": {"Vzz_1e21_V_per_m2": 1.73, "asymmetry": 0.79}, "O1": {"Vzz_1e21_V_per_m2": 8.37, "asymmetry": 0.63, "isotope": "17O", "quadrupole_coupling_size_MHz": 5.18, "highest_NQR_line_MHz": 1.46}, "O2": {"Vzz_1e21_V_per_m2": 8.76, "asymmetry": 0.49, "isotope": "17O", "quadrupole_coupling_size_MHz": 5.42, "highest_NQR_line_MHz": 1.56}, "O3": {"Vzz_1e21_V_per_m2": 9.44, "asymmetry": 0.52, "isotope": "17O", "quadrupole_coupling_size_MHz": 5.85, "highest_NQR_line_MHz": 1.67}, "O4": {"Vzz_1e21_V_per_m2": 9.25, "asymmetry": 0.04, "isotope": "17O", "quadrupole_coupling_size_MHz": 5.73, "highest_NQR_line_MHz": 1.72}, "O5": {"Vzz_1e21_V_per_m2": 9.28, "asymmetry": 0.16, "isotope": "17O", "quadrupole_coupling_size_MHz": 5.74, "highest_NQR_line_MHz": 1.71}, "O6": {"Vzz_1e21_V_per_m2": 9.44, "asymmetry": 0.52, "isotope": "17O", "quadrupole_coupling_size_MHz": 5.85, "highest_NQR_line_MHz": 1.67}, "O7": {"Vzz_1e21_V_per_m2": 9.04, "asymmetry": 0.42, "isotope": "17O", "quadrupole_coupling_size_MHz": 5.6, "highest_NQR_line_MHz": 1.62}, "O8": {"Vzz_1e21_V_per_m2": 9.91, "asymmetry": 0.46, "isotope": "17O", "quadrupole_coupling_size_MHz": 6.14, "highest_NQR_line_MHz": 1.77}}}, "ground_state": {"method": "r²SCAN+U", "program": "dft", "energy_above_hull_meV_per_atom": 0, "magnetic_order": "ferrimagnetic", "kind_of_order_is_decided_in_this_method": false}, "notes_on_the_results": {"notes": ["By Löwdin's projections, Co's d orbitals hold 7.21 electrons, and dxy + dx²−y² − (dxz + dyz)/2 − dz² is +0.31, with z along the axis of Vzz. These counts move charge from anions to cations, so they compare only between sites with like neighbours, and to about 0.03 electron. A positive imbalance makes Vzz more positive, but uneven p orbitals, which aren't counted, often outweigh it.", "The remaining notes are on the crystal's structure and ground state.", "The magnetic order is undecided, since the lowest states are too close to rank with confidence.", "The gap depends on the order: in r²SCAN+U and on the same k-points, another state, with opposed spins and no net moment, has a gap that is 0.16 eV wider.", "The electrons with a U may settle in several states, and this is the lowest that a search found in this cell."]}, "run_times": {"this_property": ["r²SCAN+U single point with electric field gradients (52 atoms, 64 k-points, spin-polarised): 2.3 min on 16 vCPUs (AMD EPYC).", "r²SCAN+U single point (52 atoms, 64 k-points, spin-polarised): 3.7 min on 16 vCPUs (AMD EPYC).", "Together these used 96 vCPU-minutes."]}}